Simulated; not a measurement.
{"material": "amorphous Ge₄₅Te₅₅", "family": "selector and phase-change alloys", "design": {"base": "Ge", "second": "Te", "second_percent": 55, "third": null, "third_percent": 0, "fourth": null, "fourth_percent": 0}, "nominal_atomic_percent": {"Ge": 45.0, "Te": 55.0}, "method": "One cell of this glass, which learned potentials quenched from the melt and DFT then relaxed. One cell's values scatter about the glass's. The melts were cooled under a load, which was chosen to bring six trial glasses near their measured densities. So fast a quench leaves more disorder than a real glass has, and the composition may really crystallise or unmix. VASP then calculated the cells in r²SCAN+rVV10 at one k-point, without spin. A cell counts as relaxed if no force is over 0.15 eV/Å. A learned potential proposes how the ions follow a strain or a field, and directions in which it slides are pinned. That can leave one cell's modulus a fifth too high. The moduli are Voigt's averages, an upper bound. Neighbours are counted within 0.4 Å of the sum of their covalent radii but not across four-membered rings, and their means are over the atoms. The mean bond length averages each kind of bond's median. The formation energy is from the elements' crystals and molecules, whose runs had their own cutoff and k-meshes, with no correction. The electrons' responses are plain r²SCAN's. The spectrum is of independent electrons on a finer mesh, with the empty bands raised by HSE06's shift. Tauc's line is fitted where α is 100,000 to 400,000 per cm. The index is at 1550 nm, from that spectrum alone. The index leaves out the defects' absorption, below the Tauc gap or under 0.25 eV in r²SCAN. A nearly gapless cell's index can be a fifth from the others'.", "check_against_measurements": {"summary": "Against measurements on chalcogenide films and glasses, this method's mean error, and its root-mean-square error in a change, were: density 3% low and 4% (32 cases, and 1 with no value); Young's modulus 14% low and 20% (32 cases); index 7% high and 11% (18 cases); dielectric constant κ 4% high and 24% (8 cases, and 2 with no value); Tauc gap 22% low and 29% (27 cases). Over amorphous materials of all sorts, they were 1% high and 2% for 50 bond lengths, and 1% high and 13% for 53 coordination numbers. Between like materials the Tauc gap did no better than predicting no change. There were too few cases to judge dielectric constant κ. No formation energy or thermal conductivity was compared.", "properties": {"density": {"bar": "met", "least_change_taken_as_resolved": "10%"}, "Young's modulus": {"bar": "missed, with an error in a change of 20%, against a bar of 13% and 44% for predicting no change", "least_change_taken_as_resolved": "22%"}, "refractive index": {"bar": "missed, with an error in a change of 11%, against a bar of 3.5% and 22% for predicting no change", "least_change_taken_as_resolved": "13%"}, "mean bond length": {"bar": "missed, with an error in a change of 2.7% among films, against a bar of 2% and 22% for predicting no change", "least_change_taken_as_resolved": "4%"}, "mean coordination number": {"bar": "missed, with an error in a change of 13% (15% among films), against a bar of 10% and 69% for predicting no change", "least_change_taken_as_resolved": "17%"}}, "failed": {"Tauc gap, between like materials": "an error in a change of 29%, against a bar of 9% and 24% for predicting no change"}}, "atoms_in_the_cell": {"Ge": 45, "Te": 55}, "density_g_per_cm3": 5.501, "youngs_modulus_gpa": 23.595, "mean_coordination": 2.9, "mean_bond_length_angstrom": 2.708, "formation_energy_ev_per_atom": 0.071, "refractive_index": 4.621, "bulk_modulus_gpa": 21.981, "shear_modulus_gpa": 8.93, "hse06_gap_between_levels_at_gamma_ev": 0.251, "failures": ["It gave no response to a field. Its gap in r²SCAN is under 0.25 eV, which is too narrow for a finite field."], "structure_from_the_learned_potential": {"cubic_cell_side_angstrom": 14.531, "positions_angstrom": {"Ge": [[3.873, 9.765, 2.408], [1.232, 0.285, 9.753], [10.213, 13.52, 8.818], [4.638, 8.384, 12.038], [1.011, 9.374, 7.317], [10.401, 14.078, 12.696], [3.646, 9.312, 4.817], [7.618, 10.743, 10.64], [4.431, 7.935, 0.735], [14.324, 1.26, 2.357], [10.101, 6.482, 7.382], [14.097, 0.389, 11.768], [4.608, 3.582, 0.512], [1.695, 10.398, 13.771], [12.569, 9.113, 10.17], [13.913, 5.752, 8.411], [12.502, 6.675, 6.594], [13.914, 11.278, 13.21], [0.57, 2.572, 12.504], [7.911, 10.487, 3.077], [3.975, 0.538, 12.214], [5.577, 5.285, 3.605], [2.514, 11.692, 11.658], [7.143, 4.096, 6.778], [7.302, 9.768, 14.269], [11.606, 3.731, 13.404], [0.631, 4.645, 1.38], [8.335, 2.11, 9.471], [1.114, 13.628, 5.311], [9.639, 1.399, 7.477], [12.83, 7.604, 13.309], [6.492, 9.86, 8.494], [10.699, 3.586, 4.771], [12.462, 4.537, 10.067], [8.959, 12.203, 6.981], [11.779, 13.136, 4.87], [4.519, 7.017, 7.506], [7.67, 2.358, 13.089], [4.926, 13.17, 5.099], [6.496, 4.873, 10.434], [3.061, 1.758, 3.945], [11.825, 10.03, 7.864], [6.487, 12.514, 12.126], [12.209, 9.684, 1.848], [11.443, 6.207, 1.971]], "Te": [[2.023, 7.909, 13.18], [13.064, 11.984, 2.909], [4.028, 9.552, 9.567], [8.851, 4.002, 2.244], [4.613, 4.616, 6.017], [1.999, 7.481, 5.676], [1.244, 4.076, 7.684], [11.566, 10.114, 13.788], [7.15, 4.778, 0.122], [3.354, 5.988, 2.219], [8.1, 0.118, 11.124], [2.234, 14.067, 2.846], [2.178, 13.758, 13.461], [12.972, 0.904, 4.874], [9.418, 9.577, 6.934], [4.767, 5.401, 12.222], [10.909, 3.816, 7.454], [6.409, 12.414, 7.381], [5.822, 2.744, 9.03], [10.397, 8.536, 3.198], [2.932, 0.886, 6.418], [7.076, 8.092, 1.705], [0.992, 3.394, 3.853], [7.679, 1.664, 5.74], [5.452, 11.841, 2.69], [7.859, 8.527, 12.034], [8.962, 4.112, 11.081], [9.75, 1.582, 0.019], [13.846, 7.607, 1.393], [9.22, 13.115, 4.513], [5.537, 0.942, 14.234], [12.634, 3.482, 1.381], [11.69, 1.004, 10.817], [5.408, 2.549, 2.996], [13.265, 13.75, 14.027], [1.556, 10.753, 1.839], [10.183, 11.382, 10.59], [8.744, 11.653, 0.714], [12.474, 12.601, 7.433], [13.26, 9.093, 5.834], [0.45, 7.85, 9.498], [10.875, 6.926, 9.978], [1.756, 2.444, 0.291], [3.045, 11.532, 6.125], [10.516, 6.277, 13.815], [14.063, 2.079, 8.624], [14.367, 11.652, 10.657], [12.775, 5.312, 4.419], [14.186, 5.012, 12.242], [8.639, 5.559, 4.631], [5.953, 8.47, 5.689], [2.691, 2.427, 10.872], [7.052, 6.784, 8.789], [4.652, 13.393, 10.35], [4.927, 10.812, 13.657]]}}, "structure_relaxed_by_dft": {"cubic_cell_side_angstrom": 14.589, "positions_angstrom": {"Ge": [[3.972, 9.921, 2.517], [1.317, 0.281, 9.792], [10.303, 13.631, 9.045], [4.646, 8.388, 12.223], [0.893, 9.511, 7.318], [10.385, 14.195, 12.75], [3.685, 9.517, 4.953], [7.671, 10.798, 10.768], [4.443, 8.032, 0.856], [14.47, 1.251, 2.237], [10.092, 6.202, 7.331], [14.109, 0.251, 11.758], [4.685, 3.588, 0.511], [1.798, 10.491, 13.968], [12.643, 9.049, 10.264], [13.985, 5.767, 8.41], [12.49, 6.609, 6.592], [13.965, 11.398, 13.321], [0.453, 2.595, 12.468], [8.09, 10.532, 3.035], [3.918, 0.508, 12.324], [5.627, 5.407, 3.522], [2.478, 11.737, 11.628], [7.171, 4.201, 6.722], [7.288, 9.83, 14.335], [11.644, 3.496, 13.441], [0.597, 4.609, 1.29], [8.247, 2.118, 9.378], [1.248, 13.712, 5.223], [9.519, 1.32, 7.35], [12.886, 7.494, 13.366], [6.403, 9.943, 8.653], [11.154, 3.23, 4.647], [12.615, 4.628, 10.183], [9.04, 12.273, 7.074], [11.761, 13.214, 4.83], [4.508, 7.068, 7.581], [7.557, 2.487, 13.045], [5.03, 13.311, 5.286], [6.505, 4.947, 10.401], [3.161, 1.728, 3.776], [11.865, 10.052, 7.976], [6.512, 12.586, 12.212], [12.143, 9.663, 1.816], [11.399, 6.097, 2.019]], "Te": [[2.058, 7.945, 13.44], [13.037, 11.966, 2.886], [3.964, 9.525, 9.704], [8.963, 4.116, 2.434], [4.623, 4.782, 5.931], [2.037, 7.671, 5.722], [1.283, 4.1, 7.705], [11.599, 10.09, 13.775], [7.186, 4.83, 0.2], [3.335, 6.061, 2.224], [8.096, 0.11, 11.084], [2.407, 14.03, 2.742], [2.13, 13.721, 13.553], [12.965, 0.989, 4.844], [9.433, 9.621, 7.102], [4.824, 5.45, 12.251], [11.036, 3.573, 7.368], [6.453, 12.517, 7.569], [5.743, 2.828, 8.98], [10.324, 8.449, 3.182], [3.081, 0.948, 6.292], [7.104, 8.105, 1.71], [1.038, 3.33, 3.781], [7.564, 1.743, 5.649], [5.616, 11.963, 2.821], [7.829, 8.516, 12.118], [8.967, 4.121, 10.962], [9.706, 1.757, 14.515], [13.815, 7.582, 1.393], [9.164, 13.112, 4.538], [5.522, 0.9, 14.331], [12.693, 3.395, 1.395], [11.694, 1.005, 10.817], [5.526, 2.642, 2.951], [13.169, 13.859, 14.091], [1.548, 10.743, 2.022], [10.224, 11.431, 10.756], [8.904, 11.68, 0.673], [12.451, 12.645, 7.417], [13.22, 9.054, 5.874], [0.479, 7.908, 9.469], [10.964, 6.881, 10.01], [1.764, 2.419, 0.165], [3.048, 11.75, 6.285], [10.609, 6.113, 13.851], [14.278, 1.946, 8.492], [14.304, 11.803, 10.732], [12.956, 5.28, 4.394], [14.507, 5.2, 12.179], [8.605, 5.772, 4.696], [5.976, 8.71, 5.988], [2.687, 2.406, 10.92], [7.104, 6.906, 8.81], [4.601, 13.346, 10.473], [4.911, 10.976, 13.844]]}}, "run_times": ["melt and quench on a learned NEP in LAMMPS, and an anneal on PET-MAD-S 1.6, 6 runs (100 atoms): 1,172 to 1,862 s each on 4 vCPUs (AMD EPYC).", "r²SCAN+rVV10 relaxation in VASP, 6 runs (100 atoms): 394 to 1,189 s each on 16 vCPUs (AMD EPYC, Intel Xeon).", "a step, with no result, 4 runs: 51 to 94 s each on 16 vCPUs (AMD EPYC, Intel Xeon).", "r²SCAN+rVV10 elastic constants in VASP, 6 runs (100 atoms): 526 to 1,320 s each on 16 vCPUs (AMD EPYC, Intel Xeon).", "HSE06 levels in VASP, 4 runs (100 atoms): 149 to 230 s each on 16 vCPUs (AMD EPYC, Intel Xeon).", "r²SCAN optical spectrum in VASP, 4 runs (100 atoms): 399 to 765 s each on 16 vCPUs (AMD EPYC, Intel Xeon)."]}